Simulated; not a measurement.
{"formula": "TiRu3O8", "space_group": "Immm", "property": "magnetocrystalline anisotropy and orbital moments", "method": {"name": "r²SCAN with spin–orbit coupling, by second variation with a local stand-in for r²SCAN's exchange–correlation kernel in the spins' response", "program": "dft", "known_error": "On 20 ferromagnetic metals in our tests, given their measured structures and orders, it had the measured easy direction for 15 and the anisotropy constant within a factor of two for 10, but another order can reverse its sign."}, "notes": ["These values belong to the calculated collinear order, which may well not be the real one, and another order would have others.", "The finest k-mesh has 1,792 points, with 143 empty bands and a smearing of 0.1 eV.", "The remaining notes are on the crystal's structure and ground state.", "Without a U, r²SCAN can turn an insulating oxide or halide with moments into a metal.", "r²SCAN can give a metal moments that are too large, or that the real one lacks, and can choose the wrong order."], "caution": "The crystal's structure or ground state is in some doubt; see the notes after the results.", "structure": {"cell": {"a": 5.901, "b": 6.562, "c": 6.548}, "sites": [["Ti", "2a", 0, 0, 0], ["Ru", "2b", 0, 0.5, 0.5], ["Ru", "4f", 0.2579, 0.5, 0], ["O", "4g", 0, 0.3082, 0], ["O", "4h", 0, 0.2101, 0.5], ["O", "8m", 0.2402, 0, 0.2002]], "relaxed_in": "r²SCAN", "starting_structure": "an ordered model of a disordered alloy, made by putting other elements into a structure from the Materials Project or the Crystallography Open Database and relaxing it with the learned potential PET-OMat"}, "values": {"anisotropy_constant_MJ_per_m3": null}, "ground_state": {"method": "r²SCAN", "program": "dft", "energy_above_hull_meV_per_atom": 43, "magnetic_order": "antiferromagnetic", "kind_of_order_is_decided_in_this_method": false}, "notes_on_the_results": {"notes": ["None of the figures below is given as a value, since it is an oxide or a halide that comes out as a metal, which is often false and then spoils the anisotropy.", "Spin–orbit coupling is added to the collinear state by second variation. In r²SCAN the spin moments within atomic spheres are Ru1 ±0.71, Ru2 ±1.03, O1 ±0.12, O2 ±0.05, O3 ±0.10 μB.", "The easiest direction comes out as a. Spins along b cost 0.87 meV per magnetic atom more, and along c, the hardest, 0.92. The barrier between the first two is K = 3.29 MJ/m³, to within about 0.04 from the k-points and their smearing.", "Orbital moments within atomic spheres, in second variation, with the spins along a and then along b, and positive where parallel to the atom's spin: Ti −0.001 and −0.003; Ru1 0.027 and 0.022; Ru2 0.012 and 0.013; O1 0.005 and 0.007; O2 0.002 and 0.003; O3 0.005 and 0.002 μB.", "In the calculated order, spins are parallel out to 3.04 Å, and opposed in all of the Ru1–Ru2 pairs at 3.58 Å and in none at 3.61 Å. An element's sites are numbered as they come in the structure. The real crystal's pattern can be another.", "The remaining notes are on the crystal's structure and ground state.", "The magnetic order is undecided, since the lowest states are too close to rank with confidence.", "The ground state leaves out spin–orbit coupling, which is strong on Ru, and can change or remove the moments, and with them the order and any gap."]}, "run_times": {"this_property": ["r²SCAN single point with force-theorem magnetic anisotropy, 2 runs (24 atoms, 224 k-points, spin-polarised): 63 s and 4.0 min (1,792-point k-mesh for the non-self-consistent bands) on 16 vCPUs (AMD EPYC).", "pymatgen, Ewald sums of magnetic dipoles: 2 s on 4 vCPUs (AMD EPYC).", "Together these used 80 vCPU-minutes."]}}